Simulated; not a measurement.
{"formula": "HfTi2Zn9", "space_group": "R-3m", "property": "orbital make-up of the electronic states", "method": {"name": "r²SCAN, with Löwdin's projections of the states", "program": "our DFT code", "known_error": "In our tests on 61 crystals, our DFT code and VASP agreed within 0.05 eV on a centre and 1 point on a share nine times in ten, but another choice of orbitals often changes a share by 10 to 60% of itself, and typically moves a centre by 0.1 eV, or by 0.3 for an early metal's d and 0.7 for a metal's p."}, "notes": ["Our DFT code projects the states on free atoms' orbitals, made orthogonal by Löwdin's method, and our own script averages over energy, so counts and shares are approximate.", "A shell's centre is the mean energy of the middle 80% of its filled states, over all its element's atoms, and its marks are the means around their 10% and 90% points. Its count includes its share of the bonds, so a formally empty shell has one too.", "In our tests against measurement (in arXiv:1505.05245 and arXiv:2007.11150), r²SCAN put the d states of Zn and Cd 1.6 to 3.2 eV too high.", "Energies are from the Fermi level, and states are counted down to −17 eV. A shell may have gaps between its marks, so its centre is a mean and needn't be a level. Weight in a distant band can pull a mark far out, and the centre too.", "Densities of states are of both spins, and are converged to about 5%, except beside narrow peaks and in dips. Those at the Fermi level are averaged over about 0.1 eV, so beside a steep edge they take in its tail.", "The rest of the states lies in shells that aren't named, such as most elements' outer s, or in no orbital, as between the atoms. Most metals' empty p shells aren't projected on, so their neighbours' counts and shares take in part of that weight.", "These states are calculated without spin–orbit coupling, which would split Hf 5d.", "The remaining notes are on the crystal's structure and ground state.", "r²SCAN can give a metal moments that are too large, or that the real one lacks, and can choose the wrong order."], "values": {"filled_shells": {"Hf 5d": {"electrons_per_atom": 3.8, "centre_eV": -2.12, "lower_mark_eV": -6.8, "upper_mark_eV": -0.3}, "Ti 3d": {"electrons_per_atom": 3.2, "centre_eV": -1.31, "lower_mark_eV": -4.3, "upper_mark_eV": -0.3}, "Zn 3d": {"electrons_per_atom": 10.0, "centre_eV": -7.76, "lower_mark_eV": -8.5, "upper_mark_eV": -7.1}}, "states_at_the_fermi_level_per_eV_per_atom": 0.37, "mean_states_per_eV_per_atom_in_ranges_from_the_fermi_level": {"−1.5 to 0 eV": 0.53, "−0.3 to 0 eV": 0.39, "0 to 0.3 eV": 0.45, "0 to 1.5 eV": 0.49}, "shares_at_the_fermi_level_percent": {"Ti 3d": 43, "Hf 5d": 25, "Zn 3d": 2, "the rest": 30}, "states_at_the_fermi_level_per_eV_per_atom_of_its_element": {"Hf 5d": 1.14, "Ti 3d": 0.96, "Zn 3d": 0.01}}, "structure": {"cell": {"a": 5.042, "c": 24.401}, "sites": [["Hf", "3a", 0, 0, 0], ["Ti", "6c", 0, 0, 0.1453], ["Zn", "3b", 0, 0, 0.5], ["Zn", "6c", 0, 0, 0.3346], ["Zn", "18h", 0.1635, 0.8365, 0.2481]], "relaxed_in": "r²SCAN", "starting_structure": "a calculated one from the Alexandria database"}, "ground_state": {"method": "r²SCAN", "program": "our DFT code", "energy_above_hull_meV_per_atom": 33, "magnetic_order": "antiferromagnetic"}, "notes_on_the_results": {"notes": ["Within 1.5 eV of the Fermi level the density of states, per eV and atom and averaged over about 0.1 eV, is highest (0.70) at −1.00 eV. It stays above half of that from −2.38 to +0.58 eV, which reaches beyond those 1.5 eV. Within 1.5 eV of the Fermi level it is lowest (0.23) at +0.70 eV."]}, "run_times": {"this_property": ["Our DFT code, r²SCAN single point with density of states (24 atoms, 8×8×8 k-mesh, 15×15×15 k-mesh for the density of states, spin-polarised): 4.8 min on 16 vCPUs (AMD EPYC)."]}}